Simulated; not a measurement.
{"formula": "Y4Al2O9", "space_group": "P2_1/c", "property": "vacancy", "of": {"defect": "O vacancy", "site": ["O", "4e", 0.4334, 0.2391, 0.6163], "charge": 0}, "method": {"name": "r²SCAN supercell, relaxed in a fixed cell", "program": "dft", "known_error": "In 25 pure metals the vacancy's energy was 0.3 eV from the measured one on average and up to 1.1 eV off, and O's in twelve oxides 0.8 eV and up to 1.9; no alloy or metallic compound was checked, and of magnetic compounds only two oxides, whose O vacancies were 0.3 and 0.9 eV too high."}, "notes": ["It is in a supercell of 120 atoms that repeats every 11.2 Å.", "In the compound the chemical potential of O is at most its element's, and wherever it is lower, the vacancy costs less by as much.", "Only the neutral defect was calculated, though in a crystal with a gap a charged one may cost less.", "An element's sites are numbered in the order in which the structure lists them.", "The remaining notes are on the crystal's structure and ground state.", "The gap in r²SCAN is typically 20 to 30% too narrow, by our tests."], "structure": {"cell": {"a": 7.373, "b": 10.47, "c": 11.136, "beta": 108.53}, "sites": [["Y", "4e", 0.0232, 0.0956, 0.3064], ["Y", "4e", 0.1624, 0.621, 0.5845], ["Y", "4e", 0.3394, 0.1272, 0.9382], ["Y", "4e", 0.476, 0.6098, 0.2146], ["Al", "4e", 0.217, 0.1798, 0.6277], ["Al", "4e", 0.3459, 0.6777, 0.886], ["O", "4e", 0.0738, 0.2349, 0.4807], ["O", "4e", 0.0777, 0.506, 0.3932], ["O", "4e", 0.2115, 0.0171, 0.653], ["O", "4e", 0.2107, 0.7366, 0.2526], ["O", "4e", 0.2309, 0.2387, 0.2687], ["O", "4e", 0.304, 0.5185, 0.8389], ["O", "4e", 0.3628, 0.731, 0.0378], ["O", "4e", 0.4334, 0.2391, 0.6163], ["O", "4e", 0.436, 0.5074, 0.608]], "relaxed_in": "r²SCAN", "starting_structure": "a measured one from the Crystallography Open Database"}, "values": {"formation_energy_with_its_atom_put_in_its_element_eV": 6.09, "the_same_with_no_atom_moved_eV": 6.79, "element_as": "O₂ molecules", "change_of_net_moment_muB": 0.0}, "ground_state": {"method": "r²SCAN", "program": "dft", "energy_above_hull_meV_per_atom": 20, "magnetic_order": "none"}, "notes_on_the_results": {"notes": ["Of the sites that DFT relaxed, the cheapest is O8.", "Relaxing moves the nearest atoms: 2 Al by 0.26 Å inwards on average. The only distance that shortens by 0.4 Å or more, to under 3.6 Å, is Al–Al, from 3.27 to 2.71 Å.", "The crystal's gap in r²SCAN is 5.04 eV, and the vacancy leaves 2.0 electrons in it, about 2.2 eV above the valence band.", "A learned potential (PET-OMat) gave DFT its first guesses, and found no other low minimum by pushing the atoms around this vacancy. Also relaxed: O1, 0.31 eV higher (its largest move is Al's 0.21 Å and its highest filled level lies about 2.6 eV above the valence band); O3, 0.33 eV higher (its largest move is Al's 0.16 Å and its highest filled level lies about 2.5 eV above the valence band); O6, 0.35 eV higher (its largest move is Al's 0.15 Å and its highest filled level lies about 2.5 eV above the valence band); O4, 0.36 eV higher; O7, 0.46 eV higher; O5, 0.54 eV higher; O2, 1.05 eV higher; O9, 1.18 eV higher."]}, "run_times": {"this_property": ["The learned potential PET-OMat, relaxations of a supercell with a vacancy (119 atoms, 9 defect positions): 4.7 min on 16 vCPUs (Intel Xeon).", "r²SCAN relaxation in a fixed cell, 10 runs (5 k-points): from 51 s (119 atoms, 6 steps) to 1.7 min (119 atoms, 7 steps) on 16 vCPUs (AMD EPYC), summing to 11 min.", "r²SCAN single point, 30 runs: from 14 s (60 atoms, 10 k-points) to 2.0 min (119 atoms, 5 k-points, spin-polarised) on 16 vCPUs, summing to 31 min.", "Together these used 13 vCPU-hours.", "Its runs, timed or not, include those on the perfect crystal, but not any shared ones behind its element's energy."]}}